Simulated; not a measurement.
{"formula": "Sr2FeTcO6", "space_group": "I4/m", "property": "magnetocrystalline anisotropy and orbital moments", "method": {"name": "r²SCAN with spin–orbit coupling, by second variation with a local stand-in for r²SCAN's exchange–correlation kernel in the spins' response", "program": "dft", "known_error": "On 20 ferromagnetic metals in our tests, given their measured structures and orders, it had the measured easy direction for 15 and the anisotropy constant within a factor of two for 10, but another order can reverse its sign."}, "notes": ["The finest k-mesh has 2,744 points, with 77 empty bands and a smearing of 0.1 eV.", "An element's sites are numbered as they come in the structure.", "The remaining notes are on the crystal's structure and ground state.", "r²SCAN+U can choose the wrong magnetic order, or give one to a crystal that really has none."], "caution": "The crystal's structure or ground state is in some doubt; see the notes after the results.", "values": {"anisotropy_constant_MJ_per_m3": null}, "structure": {"cell": {"a": 5.535, "c": 7.921}, "sites": [["Sr", "4d", 0, 0.5, 0.25], ["Fe", "2a", 0, 0, 0], ["Tc", "2b", 0, 0, 0.5], ["O", "4e", 0, 0, 0.2539], ["O", "8h", 0.2233, 0.2845, 0]], "relaxed_in": "r²SCAN+U (U = 2.5 eV on Fe)", "starting_structure": "a guess, made by putting other elements into another crystal's structure, and relaxing or resizing it with learned potentials"}, "ground_state": {"method": "r²SCAN+U", "program": "dft", "energy_above_hull_meV_per_atom": 0, "magnetic_order": "ferrimagnetic"}, "notes_on_the_results": {"notes": ["None of the figures below is given as a value, since it is an oxide or a halide that comes out as a metal, which is often false and then spoils the anisotropy.", "Spin–orbit coupling is added to the collinear state by second variation. In r²SCAN the spin moments within atomic spheres are Fe 3.81, Tc −0.95, O1 0.06, O2 0.07 μB. This calculation leaves out the U, so its moments and gap differ from the ground state's. The net spin moment gives μ₀M = 0.29 T. The magnetic atoms are taken to be those of Fe and Tc.", "The spins come out lying in the plane at right angles to c. Along c they cost 0.104 meV per magnetic atom more, so K = −0.275 MJ/m³, to within about 0.039 from the k-points and their smearing.", "Orbital moments within atomic spheres, in second variation, with the spins along c and then along a, and positive where parallel to the atom's spin: Fe 0.022 and 0.022; Tc −0.065 and −0.069; O1 0.006 and −0.002; O2 −0.002 and 0.003 μB.", "In the calculated order, spins are opposed in all of the Fe–Tc pairs at 3.91 Å and in all at 3.96 Å. The real crystal's pattern can be another.", "The remaining notes are on the crystal's structure and ground state.", "The Tc ions lie on a symmetry axis and, by a rough count from the net moment, may have their d level partly filled. Uniform strains that split it led to no clearly lower state, but no run started from a Jahn–Teller distortion that alternates from ion to ion. So r²SCAN+U could have missed a gap that needs such a distortion, or an order of the orbitals or charges.", "The crystal comes out as a metal with its U, which suits insulators: a U favours moments, and an order of charges or orbitals that would open a gap can be missed."]}, "run_times": {"this_property": ["r²SCAN single point with force-theorem magnetic anisotropy, 2 runs (10 atoms, 7×7×7 k-mesh, spin-polarised): 20 s and 2.0 min (14×14×14 k-mesh for the non-self-consistent bands) on 16 vCPUs (Intel Xeon).", "pymatgen, Ewald sums of magnetic dipoles: 1 s on 4 vCPUs (Intel Xeon).", "Together these used 38 vCPU-minutes."]}}